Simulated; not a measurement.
{"formula": "FeRh4Zn2Si", "space_group": "P4/mmm", "property": "optical response and colour of a metal", "method": {"name": "r²SCAN", "program": "dft", "known_error": "In our tests on 21 metals, its reflectance near 633 nm missed the measured one by 4 percentage points in the median, but by 19 to 28 in copper, TiN and AuAl₂, and in an earlier test by 38 in VN."}, "notes": ["The spectrum is that of independent particles, without local fields or spin–orbit coupling. The free electrons' damping isn't calculated, but taken as 0.1 eV. The transitions between bands are smeared by 0.1 eV, and their lifetimes, which would smooth peaks and dips, are left out.", "A reflectance is a flat surface's at normal incidence, and the colour is that of its mirror reflection in daylight. They and ε are means over polarisations. The film is free-standing and has that mean ε, and the sunlight is AM1.5G. The sphere is far smaller than the wavelength, and a value for a range is a mean over photon energy.", "These are the figures of the magnetic order that is given, and can change much with that order. The plasma energy and colour can be far off if the moments are false.", "The lowest plasmon is taken as the first energy at which ε₁ rises through zero with an ε₂ under 2, or under 5 if that zero is sharp. The strongest peak of energy loss can lie far higher. Over 8 eV ε₁ often grazes zero, so the plasmon can be many eV wide, and another zero could have counted. Its energy hasn't been tested against measurement.", "The remaining notes are on the crystal's structure and ground state.", "r²SCAN puts the magnetic metals Cr, Fe and Co too low in energy beside many of their compounds, so one that has been made can seem unstable, most of all where that element is among its competing phases.", "r²SCAN can give a metal moments that are too large, or that the real one lacks, and can choose the wrong order."], "structure": {"cell": {"a": 4.179, "c": 5.96}, "sites": [["Fe", "1a", 0, 0, 0], ["Rh", "4i", 0, 0.5, 0.2592], ["Zn", "1b", 0, 0, 0.5], ["Zn", "1c", 0.5, 0.5, 0], ["Si", "1d", 0.5, 0.5, 0.5]], "relaxed_in": "r²SCAN", "starting_structure": "a calculated one from the Open Quantum Materials Database"}, "values": {"unscreened_plasma_energy_of_free_electrons_eV": 4.2, "least_unscreened_plasma_energy_over_polarisations_eV": 3.95, "polarisation_of_plasmon_and_onset": "none, as they are those of the mean ε", "lowest_plasmon_eV": 19.4, "interband_onset_eV": null, "reflectance_percent": {"450 nm": 56, "550 nm": 54, "633 nm": 53, "650 nm": 53}, "permittivity_at_633_nm": {"ε1": 6.3, "ε2": 24}, "interband_ε2": {"0.5 eV": 31, "0.75 eV": 26, "1 eV": 24, "1.25 eV": 24, "1.5 eV": 24, "2 eV": 24, "3 eV": 18, "5 eV": 6.5}, "colour_CIELAB": {"L*": 78, "a*": 1, "b*": -2, "C*": 2}, "sunlight_absorbed_by_an_opaque_piece_percent": 45, "daylight_through_a_10_nm_film_percent": 19, "width_of_hyperbolic_range_eV": 0.0, "absorption_of_a_small_sphere_in_water_um2_per_um3": {"400 to 700 nm": 11, "700 to 1350 nm": 4.7}, "mean_interband_ε2_from_800_to_2500_nm": 26}, "ground_state": {"method": "r²SCAN", "program": "dft", "energy_above_hull_meV_per_atom": 2, "magnetic_order": "ferromagnetic"}, "notes_on_the_results": {"notes": ["The free electrons' plasma energy is 4.20 eV (4.3 across c and 4.0 along c). The mean ε₁ first rises through zero at 0.85 eV, but with an ε₂ of 26 that is too damped to count as a plasmon. The lowest zero that is sharp, or has little loss, is the plasmon at 19.40 eV.", "Up to 8 eV, the mean ε₂ of the transitions between bands has a local peak of 35 at 0.6 eV. It is already over 1 at 0.3 eV, the lowest energy that is looked at, so no onset is given. A clear window, in which it stays under 1 just above the plasmon, is looked for only where the plasmon lies under 5 eV.", "At 633 nm, depending on the polarisation, it reflects 54% across c and 51% along c, a contrast of 3 points.", "The absorption of a small sphere of it in water has no strong, clear peak between 0.5 and 5 eV, but rises to 63 μm² per μm³ by 5 eV. The sphere's plasmon needs ε₁ near −3.5 and a small ε₂.", "From 4.85 eV to 5.11 eV, ε₁ is negative for one polarisation and positive for another, and that is the widest of several such stretches. But to count as hyperbolic it has to be larger in size than ε₂ in both, and no such range is 0.05 eV wide. Within that stretch it comes nearest at 4.93 eV, where ε is −0.35 + 6.7i across c and 0.32 + 6.1i along c."]}, "run_times": {"this_property": ["r²SCAN single point with independent-particle optics (8 atoms, 864 k-points, 120 bands, k·p interpolation between the k-points, spin-polarised): 2.7 min on 4 vCPUs (AMD EPYC)."]}}